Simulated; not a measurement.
{"formula": "RbCuPtSe3", "space_group": "P2_1/m", "property": "orbital make-up of the electronic states", "method": {"name": "r²SCAN+rVV10, with Löwdin's projections of the states", "program": "our DFT code", "known_error": "In our tests on 61 crystals, our DFT code and VASP agreed within 0.05 eV on a centre and 1 point on a share nine times in ten, but another choice of orbitals often changes a share by 10 to 60% of itself, and typically moves a centre by 0.1 eV, or by 0.3 for an early metal's d and 0.7 for a metal's p."}, "notes": ["Our DFT code projects the states on free atoms' orbitals, made orthogonal by Löwdin's method, and our own script averages over energy, so counts and shares are approximate.", "A shell's centre is the mean energy of the middle 80% of its filled states, over all its element's atoms, and its marks are the means around their 10% and 90% points. Its count includes its share of the bonds, so a formally empty shell has one too.", "Energies are from the Fermi level, and states are counted down to −12 eV, or −17 for Rb 4p and Se 4p. A shell may have gaps between its marks, so its centre is a mean and needn't be a level. Weight in a distant band can pull a mark far out, and the centre too.", "Densities of states are of both spins, and are converged to about 5%, except beside narrow peaks and in dips. Those at the Fermi level are averaged over about 0.1 eV, so beside a steep edge they take in its tail.", "The empty d shell of Rb isn't projected on, though those of Ca, Sr and Ba are. So the other atoms' figures take in part of that weight, and can read up to about a fifth higher than they would beside one of those three.", "The rest of the states lies in shells that aren't named, such as most elements' outer s, or in no orbital, as between the atoms. Most metals' empty p shells aren't projected on, so their neighbours' counts and shares take in part of that weight.", "These states are calculated without spin–orbit coupling, which would split Pt 5d, Rb 4p and Se 4p.", "The remaining notes are on the crystal's structure and ground state.", "r²SCAN+rVV10 puts Cu's and Ag's filled d levels too high, so such a compound's gap is typically 0.6 to 1.1 eV too narrow, and can close."], "structure": {"cell": {"a": 7.96, "b": 3.892, "c": 10.046, "beta": 111.33}, "sites": [["Rb", "2e", 0.2452, 0.25, 0.1978], ["Cu", "2e", 0.4334, 0.25, 0.9191], ["Pt", "2e", 0.836, 0.25, 0.35], ["Se", "2e", 0.3753, 0.25, 0.6623], ["Se", "2e", 0.7545, 0.25, 0.0812], ["Se", "2e", 0.9483, 0.25, 0.6171]], "relaxed_in": "r²SCAN+rVV10", "starting_structure": "a calculated one from the Open Quantum Materials Database"}, "values": {"filled_shells": {"Rb 4p": {"electrons_per_atom": 6.0, "centre_eV": -12.19, "lower_mark_eV": -12.4, "upper_mark_eV": -12.1}, "Cu 3d": {"electrons_per_atom": 9.7, "centre_eV": -2.6, "lower_mark_eV": -4.1, "upper_mark_eV": -1.2}, "Pt 5d": {"electrons_per_atom": 8.4, "centre_eV": -4.8, "lower_mark_eV": -6.6, "upper_mark_eV": -2.7}, "Se 4p": {"electrons_per_atom": 4.6, "centre_eV": -4.0, "lower_mark_eV": -6.6, "upper_mark_eV": -1.3}}, "states_at_the_fermi_level_per_eV_per_atom": 0.27, "mean_states_per_eV_per_atom_in_ranges_from_the_fermi_level": {"−1.5 to 0 eV": 0.44, "−0.3 to 0 eV": 0.12, "0 to 0.3 eV": 0.48, "0 to 1.5 eV": 0.44}, "shares_at_the_fermi_level_percent": {"Se 4p": 57, "Pt 5d": 18, "Cu 3d": 15, "the rest": 9}, "states_at_the_fermi_level_per_eV_per_atom_of_its_element": {"Cu 3d": 0.24, "Pt 5d": 0.3, "Se 4p": 0.31}}, "ground_state": {"method": "r²SCAN+rVV10", "program": "our DFT code", "energy_above_hull_meV_per_atom": 45, "magnetic_order": "none"}, "notes_on_the_results": {"notes": ["Within 1.5 eV of the Fermi level the density of states, per eV and atom and averaged over about 0.1 eV, is highest (1.02) at −1.35 eV. Within 1.5 eV of the Fermi level it is lowest (0.000) at the upper end of that range."]}, "run_times": {"this_property": ["Our DFT code, r²SCAN+rVV10 single point with density of states (12 atoms, 180 k-points, 1,071-point k-mesh for the density of states): 83 s on 16 vCPUs (Intel Xeon)."]}}